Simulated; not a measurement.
{"formula": "Na3Mn4F12", "space_group": "Im-3", "property": "optical response and colour of a metal", "method": {"name": "r²SCAN+U (U = 1.7 eV on Mn)", "program": "dft", "known_error": "In our tests on 21 metals, its reflectance near 633 nm missed the measured one by 4 percentage points in the median, but by 19 to 28 in copper, TiN and AuAl₂, and in an earlier test by 38 in VN."}, "notes": ["The spectrum is that of independent particles, without local fields or spin–orbit coupling. The free electrons' damping isn't calculated, but taken as 0.1 eV. The transitions between bands are smeared by 0.1 eV, and their lifetimes, which would smooth peaks and dips, are left out.", "A reflectance is a flat surface's at normal incidence, and the colour is that of its mirror reflection in daylight. They and ε are means over polarisations. The film is free-standing and has that mean ε, and the sunlight is AM1.5G. The sphere is far smaller than the wavelength, and a value for a range is a mean over photon energy.", "These are the figures of the magnetic order that is given, and can change much with that order. The plasma energy and colour can be far off if the moments are false.", "The lowest plasmon is taken as the first energy at which ε₁ rises through zero with an ε₂ under 2, or under 5 if that zero is sharp. The strongest peak of energy loss can lie far higher.", "The remaining notes are on the crystal's structure and ground state.", "r²SCAN+U can choose the wrong magnetic order, or give one to a crystal that really has none."], "caution": "The crystal's structure or ground state is in some doubt; see the notes after the results.", "structure": {"cell": {"a": 7.953}, "sites": [["Na", "6b", 0, 0.5, 0.5], ["Mn", "8c", 0.25, 0.25, 0.25], ["F", "24g", 0, 0.2078, 0.303]], "relaxed_in": "r²SCAN+U (U = 1.7 eV on Mn)", "starting_structure": "a calculated one from the Alexandria database"}, "values": {"unscreened_plasma_energy_of_free_electrons_eV": 1.7, "lowest_plasmon_eV": 1.32, "interband_onset_eV": null, "width_of_clear_window_above_plasmon_eV": 6.97, "reflectance_percent": {"450 nm": 2, "550 nm": 1, "633 nm": 0, "650 nm": 0}, "permittivity_at_633_nm": {"ε1": 1.2, "ε2": 0.04}, "interband_ε2": {"0.5 eV": 2.4, "0.75 eV": 0.56, "1 eV": 0.24, "1.25 eV": 0.19, "1.5 eV": 0.06, "2 eV": 0.0, "3 eV": 0.04, "5 eV": 0.05}, "colour_CIELAB": {"L*": 7, "a*": -3, "b*": -11, "C*": 12}, "sunlight_absorbed_by_an_opaque_piece_percent": 79, "daylight_through_a_10_nm_film_percent": 100, "absorption_of_a_small_sphere_in_water_um2_per_um3": {"400 to 700 nm": 0.44, "700 to 1350 nm": 5.0}, "mean_interband_ε2_from_800_to_2500_nm": 0.47}, "ground_state": {"method": "r²SCAN+U", "program": "dft", "energy_above_hull_meV_per_atom": 15, "magnetic_order": "ferromagnetic"}, "notes_on_the_results": {"notes": ["With the transitions between bands, the lowest plasmon lies at 1.32 eV, where the mean ε₁ rises through zero and ε₂, with the free electrons' part, is 0.32.", "Up to 8 eV, the mean ε₂ of the transitions between bands has a local peak of 0.23 at 4.5 eV. It is already over 1 at 0.3 eV, the lowest energy that is looked at, so no onset is given. But it falls under 1 higher up. Counting only energies below 5 eV, it stays there longest from 0.64 eV, and that stretch ends at 8.30 eV. It stays under 1 from the plasmon up to 8.30 eV, which is a clear window of 6.97 eV.", "Between 0.5 and 5 eV, a small sphere of it in water absorbs with its most prominent peak at 0.81 eV, where its cross-section for each volume is 88 μm² per μm³ and ε is −3.4 + 0.97i. The sphere's plasmon needs ε₁ near −3.5 and a small ε₂.", "The remaining notes are on the crystal's structure and ground state.", "The crystal comes out as a metal with its U, which suits insulators: a U favours moments, and an order of charges or orbitals that would open a gap can be missed."]}, "run_times": {"this_property": ["r²SCAN+U single point with independent-particle optics (19 atoms, 8×8×8 k-mesh, 195 bands, k·p interpolation between the k-points, spin-polarised): 54 s on 16 vCPUs (Intel Xeon)."]}}